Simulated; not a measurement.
{"formula": "BaPd2As2", "space_group": "I4/mmm", "property": "relaxed structure and ground state", "method": {"name": "MS2", "program": "VASP 6.6.1", "in_general": "The crystal is relaxed with density functional theory in VASP, a plane-wave PAW code, using MS2, a meta-GGA functional, with spin. DFT starts from a learned potential's guess (PET-MAD or PET-OMat) where that lies near the starting structure, and from the starting structure too where the guess goes far. A few collinear magnetic orders are tried wherever a moment survives, and the relaxation keeps the starting symmetry unless such an order lowers it. All this is at 0 K, for perfectly ordered crystals, without zero-point energy, spin–orbit coupling, a Hubbard U or long-range dispersion forces. VASP gives the energies, forces and stresses, and our own optimiser moves the atoms and the cell, with the stress corrected for the finite cutoff. In our tests, runs on one structure settled in states up to 0.17 eV per atom apart, and volumes were up to 8% too small."}, "values": {"volume_Å3_per_atom": 20.81, "density_g_per_cm3": 7.98, "formation_energy_eV_per_atom": -0.777, "band_gap_eV": 0.0, "magnetic_order": "none"}, "structure": {"cell": {"a": 4.458, "c": 10.472}, "sites": [["Ba", "2a", 0, 0, 0], ["Pd", "4d", 0, 0.5, 0.25], ["As", "4e", 0, 0, 0.3678]], "relaxed_in": "MS2", "starting_structure": "a calculated one from the Materials Project", "before_relaxation": {"space_group": "I4/mmm", "cell": {"a": 4.531, "c": 10.696}, "sites": [["Ba", "2a", 0, 0, 0], ["Pd", "4d", 0, 0.5, 0.25], ["As", "4e", 0, 0, 0.3681]]}}, "notes_on_the_results": {"notes": ["Relaxed BaPd₂As₂: space group I4/mmm, 5 atoms in the primitive cell, 20.81 Å³ per atom, 7.98 g/cm³", "Neighbours: Ba has 8 Pd at 3.44 Å and 8 As at 3.44 Å [2 more As at 3.85 Å]. Pd has 4 As at 2.55 Å, 4 Pd at 3.15 Å and 4 Ba at 3.44 Å [PdAs₄ tetrahedron, angles 104 to 122°]. As has 4 Pd at 2.55 Å, 1 As at 2.77 Å and 4 Ba at 3.44 Å.", "Formation energy: −0.777 eV per atom, from bcc Ba (space group Im-3m), fcc Pd (space group Fm-3m, ferromagnetic in MS2, unlike the real metal) and grey As (space group R-3m).", "Magnetism: no moments. No lower state came from starting with parallel spins.", "Band gap (MS2): none, so it is a metal. The density of states at the Fermi level, averaged over about 0.1 eV, is 0.42 per eV per atom."]}, "run_times": {"this_calculation": ["The learned potential PET-MAD, first guess at the structure, which DFT may not use (5 atoms): 16 s on 4 vCPUs (Intel Xeon).", "VASP, MS2 single point, 4 runs (5 atoms): from 78 s (200 k-points, light settings) to 3.9 min (512 k-points) on 4 vCPUs (AMD EPYC), summing to 9.1 min.", "The learned potential PET-OMat, finite-difference Hessian to precondition DFT's relaxation, 2 runs (5 atoms): 8 to 12 s each on 4 vCPUs.", "VASP, MS2 relaxation (5 atoms, 200 k-points, 4 steps): 6.0 min on 4 vCPUs (AMD EPYC).", "VASP, MS2 relaxation (5 atoms, 512 k-points, 4 steps): 4.0 min on 16 vCPUs (AMD EPYC).", "VASP, MS2 single point with band energies (5 atoms, 512 k-points, bands at 128 k-points): 3.9 min on 16 vCPUs (AMD EPYC).", "Together these used 3.1 vCPU-hours."]}}